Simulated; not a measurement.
{"formula": "Sr4NpN5", "space_group": "I4", "property": "refractive index and optical absorption", "method": {"name": "r²SCAN by independent particles, moved to HSE06's gap, without excitons, local fields, phonons or spin–orbit coupling", "program": "dft", "known_error": "In our tests on 54 crystals with direct gaps over 1.2 eV, it missed the refractive index measured below the gap by 3% on average, while Abbe numbers were about a quarter too high, and absorption near the edge was often only half the measured."}, "notes": ["The onsets share the error of HSE06's gap. In our three tests on gaps that end in an empty f level, HSE06 without spin–orbit coupling lay 0 to 1.1 eV above the measured optical gap.", "Coordinates of k are in the reciprocal axes of the conventional cell.", "The remaining notes are on the crystal's structure and ground state.", "With spin–orbit coupling a gap in r²SCAN is usually too narrow, so it needn't be nearer the real one than the gap without."], "caution": "Some of these results are doubtful; see the notes after them.", "values": {"refractive_index_at_long_wavelengths": 2.41, "electronic_permittivity": 5.81, "refractive_index_at_589_nm": 2.59, "refractive_index_at_589_nm_by_polarisation": {"across c": 2.63, "along c": 2.5}, "birefringence_at_long_wavelengths": 0.143, "birefringence_at_589_nm": 0.129, "abbe_number": null, "onset_of_direct_absorption_at_1_per_μm_eV": 2.62, "onset_above_band_gap_eV": 0.32, "onset_of_direct_absorption_at_10_per_μm_eV": 3.14, "direct_absorption_at_589_nm_per_μm": 0, "efficiency_of_an_ideal_solar_cell_0.5_μm_thick_by_direct_absorption_percent": 8.6}, "structure": {"cell": {"a": 8.142, "c": 5.252}, "sites": [["Sr", "8c", 0.1036, 0.2948, 0], ["Np", "2a", 0, 0, 0.4877], ["N", "2a", 0, 0, 0.0678], ["N", "8c", 0.0772, 0.2429, 0.5017]], "relaxed_in": "r²SCAN", "starting_structure": "a calculated one from the Alexandria database"}, "ground_state": {"method": "r²SCAN", "program": "dft", "energy_above_hull_meV_per_atom": 0, "magnetic_order": "none"}, "notes_on_the_results": {"notes": ["Every transition is moved up by 1.47 eV, which makes the least direct gap 2.45 eV, as in HSE06. The band gap in HSE06 is 2.30 eV, and without phonons nothing is absorbed between the two.", "The transition across r²SCAN's least direct gap, at the zone-boundary point k = (0.5, 0.5, 0), is forbidden or nearly so: its Kane energy 2|p|²/m is under 0.01 eV. No transition at that point up to 3.0 eV higher has a mean Kane energy of 1 eV.", "Some polarisation reaches 1 per μm at 2.60 eV, and at 2.71 eV all of them do, a spread of 0.11 eV. By axis, it is first reached at 2.60 eV across c and 2.71 eV along c.", "Up to 9 eV, the mean ε₂, smoothed by 0.1 eV, has peaks of 4.7 at 3.3 eV, 5.3 at 4.6 eV and 8.6 at 5.9 eV.", "The mean index rises by 0.2075 from 656 to 486 nm, for an Abbe number of 7.6, which doesn't count, since the crystal absorbs at or near those wavelengths.", "Sunlight (AM1.5G) offers 8.9 mA/cm² above the band gap of 2.30 eV, of which a film 500 nm thick on a mirror, with no reflection at its front, absorbs 4.7 by direct transitions. With only the radiative loss of a perfect absorber with that gap, a film's efficiency would be 8.6%. That is as uncertain as the absorption near the edge.", "The shift exceeds the gap that it corrects, so the strength of the absorption near the edge is uncertain. With an empty 5f shell, the real absorption can begin far under HSE06's gap. UO₃'s begins about 1 eV under it (Wei et al., Chem. Sci. 16, 6744, 2025), and uranyl salts absorb from 2.5 eV (Skrodzki et al., Sci. Rep. 8, 11629, 2018), though our HSE06 gives UO₂F₂ a gap of 5.0 eV. If p, d or f levels of Np form a band edge, spin–orbit coupling mixes them, which can brighten a weak or forbidden transition, though not one that parity forbids, and can shrink the spread between polarisations. r²SCAN misplaces the f levels of Np, so the transitions from or to them are unreliable.", "Spin–orbit coupling, which is left out, narrows the least direct gap by 0.30 eV, and may move the onsets by as much. A solar cell's efficiency could be far from this one.", "The remaining notes are on the crystal's structure and ground state.", "At its size, the gap in r²SCAN is typically 20 to 40% too narrow, by our tests, and can be under half the real one."]}, "run_times": {"this_property": ["HSE06 single point with band energies (10 atoms, 5×5×5 k-mesh, bands at 5 k-points): 3.8 min on 16 vCPUs (Intel Xeon).", "r²SCAN single point with independent-particle optics, 2 runs (10 atoms, 180 k-points): 51 s (1 k-point for the optics, 47 empty bands) and 5.9 min (68 empty bands, k·p interpolation between the k-points) on 4 vCPUs (Intel Xeon).", "Together these used 88 vCPU-minutes."]}}